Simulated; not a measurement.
{"formula": "InGaSe2", "space_group": "I4/mcm", "property": "surface energy and work function", "of": {"face": "(3 2 1)", "termination": "Se, with InGa at 0.14 Å beneath it as cut"}, "method": {"name": "r²SCAN+rVV10 on a slab", "program": "dft", "known_error": "In our r²SCAN tests, work functions were 0.2 eV too low on average and up to 0.7 (37 faces of 16 crystals), and five elements' mean surface energies within 21% of measurement; compounds' are untested."}, "notes": ["The surface stress is rough: in our test on one face of a metal, it went from 0.8 to 1.9 N/m with the mesh and the thickness.", "The cut breaks 16.6 In–Se (3.39 Å), 2.1 Ga–Se (2.43 Å) and 1.0 In–In (3.15 Å) bonds per nm², for the two new faces together.", "The slab is bare and stoichiometric. A learned potential (PET-OMat) chose its cut and starting positions, from which r²SCAN+rVV10 relaxed it, with its middle held. A reconstruction may have been missed, and no other thickness was tried.", "The remaining notes are on the crystal's structure and ground state.", "A real form can lie above another if it is made at high pressure or temperature. DFT can also misrank two forms, as r²SCAN puts rutile above anatase, and hcp Co above bcc."], "caution": "Some of these results are doubtful; see the notes after them.", "structure": {"cell": {"a": 8.016, "c": 6.296}, "sites": [["In", "4a", 0, 0, 0.25], ["Ga", "4b", 0, 0.5, 0.25], ["Se", "8h", 0.1632, 0.6632, 0]], "relaxed_in": "r²SCAN+rVV10", "starting_structure": "a calculated one from the Materials Project", "slab": {"atoms": 40, "thickness_A": 10.5, "surface_cell": {"a": 6.48, "b": 14.93, "gamma": 94.5}}}, "values": {"surface_energy_J_per_m2": 0.37, "work_function_eV": null, "tensile_surface_stress_averaged_over_directions_N_per_m": 0.1, "outer_atoms_move_out_from_slab_middle_A": {"Se": 0.0}}, "ground_state": {"method": "r²SCAN+rVV10", "program": "dft", "energy_above_hull_meV_per_atom": 86, "magnetic_order": "none"}, "notes_on_the_results": {"notes": ["The crystal has next to no gap, but the slab has one of 0.93 eV, and its Fermi level is taken at the middle of that. So its levels are unreliable, and aren't given as values.", "Relaxed in a learned potential, the crystal itself gains a little by distorting, which may have lowered this surface energy by up to 0.03 J/m².", "The atoms of so soft a crystal can stay where the learned potential left them, with forces under the limit, so the outer atoms' moves are unsure.", "The remaining notes are on the crystal's structure and ground state.", "Another structure of this formula, one from the Materials Project in space group I4/mcm too but with its atoms arranged differently, lies 47 meV per atom below the crystal.", "The ground state's bands, in r²SCAN+rVV10, touch or overlap only slightly, and that functional can close a real gap."]}, "run_times": {"this_property": ["The learned potential PET-OMat, first guess at the structure, which DFT may not use (8 atoms): 12 s on 4 vCPUs (Intel Xeon).", "The learned potential PET-OMat, screening and relaxations of candidate slabs, 4 runs (at most 112 atoms): from 50 s (1 face) to 4.0 min (13 faces) on 16 vCPUs, summing to 7.8 min.", "r²SCAN+rVV10 relaxation in a fixed cell, 4 runs (cell with vacuum): from 62 s (24 atoms, 36 k-points, 5 steps) to 98 s (40 atoms, 18 k-points, 6 steps) on 16 vCPUs (AMD EPYC), summing to 5.4 min.", "r²SCAN+rVV10 single point, 7 runs: from 22 s (8 atoms, 1,134 k-points) to 88 s (40 atoms, 36 k-points, cell with vacuum) on 16 vCPUs (AMD EPYC), summing to 6.3 min.", "r²SCAN+rVV10 single point with band energies, 3 runs (cell with vacuum): from 60 s (24 atoms, 81 k-points, bands at 20 k-points) to 2.3 min (40 atoms, 36 k-points, bands at 17 k-points) on 16 vCPUs (AMD EPYC), summing to 4.7 min.", "Together these used 6.5 vCPU-hours.", "These runs were for 4 cuts of its faces together."]}}